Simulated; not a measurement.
{"formula": "LaNi2Sn", "space_group": "Pmma", "property": "Mössbauer parameters", "of": {"nucleus": "119Sn"}, "method": {"name": "r²SCAN", "program": "dft", "known_error": "In our tests its isomer shifts missed 27 measured ones by 0.12 mm/s on average, and its splittings were typically a quarter off, and too large for tin(II)."}, "notes": ["The parameters are for atoms at rest. Velocities are for the γ ray of 23.87 keV. The splitting has the sign of eQVzz, for the excited level's tabulated quadrupole moment Q of −132 mb (Stone, IAEA, INDC(NDS)-0833, 2021).", "The isomer shift is against CaSnO₃ or SnO₂, from the density at the nucleus by a straight line that is fitted to the measured shifts of 27 sites. How well it ranks similar crystals hasn't been tested.", "Spin–orbit coupling is left out, which can move the gradients at and beside Sn. In our tests it moved some heavy elements' by next to nothing, and Bi's in Bi₂Se₃ by over half."], "caution": "The crystal's structure or ground state is in some doubt; see the notes after the results.", "structure": {"cell": {"a": 5.36, "b": 4.102, "c": 7.195}, "sites": [["La", "2e", 0.25, 0, 0.2804], ["Ni", "2b", 0, 0.5, 0], ["Ni", "2e", 0.25, 0, 0.905], ["Sn", "2f", 0.25, 0.5, 0.6873]], "relaxed_in": "r²SCAN", "starting_structure": "a calculated one from the Alexandria database"}, "values": {"sites": {"Sn": {"isomer_shift_mm_per_s": 1.9, "quadrupole_splitting_mm_per_s": -0.23, "Vzz_1e21_V_per_m2": 2.77, "asymmetry": 0.22, "Vzz_axis": "along a"}}}, "ground_state": {"method": "r²SCAN", "program": "dft", "energy_above_hull_meV_per_atom": 21, "magnetic_order": "none"}, "notes_on_the_results": {"notes": ["By Löwdin's projections, Sn's valence shell holds 1.45 s and 3.02 p electrons, of which the p orbital along the axis of Vzz holds 0.98 electrons, and the two across it 1.02 each on average. These counts move charge from anions to cations, so they compare only between sites with like neighbours, and to about 0.03 electron. In our tests an imbalance of under 0.2 electron followed the gradient poorly. In a few test crystals an s electron was worth about +3.6 mm/s of shift, and a p electron −0.4.", "The remaining notes are on the crystal's structure and ground state.", "Learned potentials relaxed some other structures of this formula and put them higher, and DFT didn't calculate them, so one may still be lower."]}, "run_times": {"this_property": ["r²SCAN single point with electric field gradients, 2 runs (8 atoms): 18 s (1,188 k-points) and 36 s (2,464 k-points) on 16 vCPUs (AMD EPYC).", "r²SCAN single point (8 atoms, 540 k-points): 42 s on 4 vCPUs (AMD EPYC).", "Together these used 17 vCPU-minutes."]}}